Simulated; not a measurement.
{"formula": "Cd4Te3Se", "space_group": "R3m", "property": "Pockels effect", "method": {"name": "r²SCAN perturbation theory for χ⁽²⁾, the Raman tensors and the Born charges, and r²SCAN+rVV10 finite displacements for the vibrations at Γ, in a clamped cell at 0 K and at low optical frequency", "program": "The DFT code, with our own scripts for combining those by Veithen, Gonze and Ghosez's formula", "known_error": "In our tests on three crystals whose gaps in r²SCAN are under 1.5 eV, CdSe's r was 0.9 times the measured one, GaAs's 1.4 times, and CuCl's had the wrong sign."}, "notes": ["r is in Voigt's notation, with x along a and z along c. Symmetry gives the entries that aren't listed, and all change sign in the inverted crystal.", "Each largest value is over all polarisations of the light and directions of the field. The field's sense, which isn't given, is the one that makes r positive, and its parts' signs follow that.", "A field E changes the refractive index n by −n³rE/2.", "The values leave out spin–orbit coupling.", "The remaining notes are on the crystal's structure and ground state.", "Without spin–orbit coupling, a narrow gap in r²SCAN+rVV10 of a compound of Sb, Te, Hg or Tl can be too wide as well as too narrow.", "With spin–orbit coupling a gap in r²SCAN+rVV10 is usually too narrow, so it needn't be nearer the real one than the gap without."], "structure": {"cell": {"a": 4.536, "c": 44.43}, "sites": [["Cd", "3a", 0, 0, 0], ["Cd", "3a", 0, 0, 0.2473], ["Cd", "3a", 0, 0, 0.4948], ["Cd", "3a", 0, 0, 0.7424], ["Te", "3a", 0, 0, 0.184], ["Te", "3a", 0, 0, 0.4315], ["Te", "3a", 0, 0, 0.9364], ["Se", "3a", 0, 0, 0.6829]], "relaxed_in": "r²SCAN+rVV10", "starting_structure": "a calculated one from the Alexandria database"}, "values": {"largest_r_pm_per_V": 6.2, "largest_n3r_pm_per_V": 125, "largest_n3r_over_the_permittivity_along_the_field_pm_per_V": 11.9, "of_the_largest_r": {"light_polarised": "along c", "field": "along c", "electrons_part_pm_per_V": 6.07, "ions_part_pm_per_V": 0.13, "clamped_permittivity_along_the_field": 10.5, "vibrations_that_give_most": [{"frequency_cm-1": 186, "part_pm_per_V": 0.28, "kinetic_energy": "60% on Se and 36% on Cd"}, {"frequency_cm-1": 144, "part_pm_per_V": -0.24, "kinetic_energy": "54% on Te and 45% on Cd"}, {"frequency_cm-1": 153, "part_pm_per_V": 0.15, "kinetic_energy": "53% on Te and 42% on Cd"}]}, "r_pm_per_V": {"r33": 6.2, "r22": 3.99, "r13": -2.43, "r51": -2.36}, "electrons_parts_pm_per_V": {"r33": 6.07, "r22": 3.44, "r13": -1.98, "r51": -1.96}, "ions_parts_pm_per_V": {"r33": 0.13, "r22": 0.55, "r13": -0.45, "r51": -0.4}, "refractive_indices_for_light_polarised": {"across c": 2.713, "along c": 2.722}}, "ground_state": {"method": "r²SCAN+rVV10", "program": "dft", "energy_above_hull_meV_per_atom": 14, "magnetic_order": "none"}, "notes_on_the_results": {"notes": ["The electrons' response keeps r²SCAN's own gap, which is about 0.8 eV on its k-mesh, though a mesh can miss the band edges. The cell is clamped, as above its acoustic resonances, so the part that a piezoelectric strain adds is left out.", "The product n³r is largest for about the same light and field as r.", "The ratio of n³r to the clamped permittivity along the field is largest for about the same light and field as r.", "The remaining notes are on the crystal's structure and ground state.", "Another structure of this formula, one from the Materials Project in space group Pmm2, lies 6 meV per atom below the crystal."]}, "run_times": {"this_property": ["r²SCAN DFPT Raman tensors and χ⁽²⁾ with their ground state (8 atoms, 5×5×5 k-mesh, 12×12×12 k-mesh for the density and further k-points of its own for the field's response): 17 min on 16 vCPUs (AMD EPYC).", "r²SCAN+rVV10 finite-difference Γ-point phonons with their ground state (8 atoms, 128 k-points): 89 s on 16 vCPUs (AMD EPYC).", "r²SCAN DFPT permittivity and Born charges with their ground state (8 atoms, 128 k-points, 432-point k-mesh for the density and further k-points of its own for the field's response): 1.9 min on 16 vCPUs (AMD EPYC).", "Together these used 5.4 vCPU-hours."]}}